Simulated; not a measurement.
{"formula": "HfSnS3", "space_group": "Pnma", "property": "point defect", "of": {"defect": "In on Sn's site"}, "method": {"name": "HSE06 supercell at one k-point, with the atoms held where r²SCAN+rVV10 left them after a search in PBEsol, and corrected for its size", "program": "VASP 6.6.1, with our DFT code for the band gap and the permittivities, and pydefect 0.10.1 for the correction", "known_error": "Twenty donors' levels were 0.13 eV from measured ones on average, but the eight deeper than 0.1 eV were 0.3 off and the worst 1.2; it binds localised holes less deeply than our study in r²SCAN, by up to 2 eV in the widest gaps."}, "notes": ["Charges from +1 to −1 were calculated, in a supercell of 60 atoms whose images lie 9.9 Å apart. There, at one mean-value k-point, away from Γ, VASP relaxed ten defect structures with PBEsol, and then, with r²SCAN+rVV10, the best at each charge that the defect held. A relaxation stops, often at its first step in the second functional, once it is predicted to gain under 4 meV more in the first or 8 meV in the second, and that gain is counted. One that runs out of steps may have up to 50 meV left. The size correction (after Kumagai and Oba) uses a static permittivity of 15 to 28 by axis.", "VASP then ran HSE06 on four of the defect's structures and on the perfect cell, with the atoms held. Those are the states that were stable in r²SCAN or might become so, and the hybrid hasn't tested any other charge. The valence-band top is the perfect cell's highest level, moved by r²SCAN's step from its k-point to the true top, and the gap of 1.7 eV is HSE06's by our DFT code. These values leave out spin–orbit coupling, which hardly changes the ground state's gap.", "Only the nearest neighbours are listed, so longer bonds may be left out.", "The remaining notes are on the crystal's structure and ground state.", "The gap in r²SCAN+rVV10 is typically 20 to 30% too narrow, by our tests."], "caution": "Some of these results are doubtful; see the notes after them.", "values": {"host_band_gap_eV": 1.67, "stable_charges": [1, 0, -1], "transition_levels": [{"charges": "+1/0", "above_valence_band_eV": 0.61, "below_conduction_band_eV": 1.06}, {"charges": "0/-1", "above_valence_band_eV": 0.76, "below_conduction_band_eV": 0.91}]}, "structure": {"cell": {"a": 9.232, "b": 3.694, "c": 13.888}, "sites": [["Hf", "4c", 0.1604, 0.25, 0.0498], ["Sn", "4c", 0.0439, 0.25, 0.6712], ["S", "4c", 0.0142, 0.25, 0.8933], ["S", "4c", 0.1723, 0.25, 0.4942], ["S", "4c", 0.2691, 0.25, 0.2158]], "relaxed_in": "r²SCAN+rVV10", "starting_structure": "a measured one from the Crystallography Open Database"}, "ground_state": {"method": "r²SCAN+rVV10", "program": "our DFT code", "energy_above_hull_meV_per_atom": 0, "magnetic_order": "none"}, "notes_on_the_results": {"notes": ["As the Fermi level rises through the gap, the defect's charge goes from +1 to 0, then −1. (+1/0) lies 0.61 eV above the valence-band top and 1.06 eV below the conduction-band bottom. (0/−1) lies 0.76 eV above the valence-band top and 0.91 eV below the conduction-band bottom.", "Counting from the valence-band top, the study from r²SCAN+rVV10's energies, in the same gap, has (+1/0) unsettled at 0.47 eV; (0/−1) at 0.77 eV. That study's energy at a charge of 0 isn't plain r²SCAN's, whose self-interaction tends to spread a carrier. The trapped hole's energy is taken from its orbital, as calculated in the same structure without that carrier.", "At a charge of −1, it has 4 S at 2.81 to 3.09 Å, where Sn had 4 S at 2.60 to 3.10 Å. At a charge of 0, with one unpaired electron and 51% of the atoms' spin on one In, it has 4 S at 2.57 to 3.09 Å, where Sn had 4 S at 2.60 to 3.10 Å. At a charge of +1, it has 5 S at 2.51 to 2.81 Å, where Sn had 4 S at 2.60 to 3.10 Å (of which 1 S is now 4.06 Å away), and lies 1.0 Å off the site.", "With self-interaction taken out, the study in r²SCAN traps a hole 0.77 eV from the valence-band top, at a charge of 0. Methods can differ by half an eV or more on such a carrier, even on one structure.", "The charge 0 is stable by only 0.08 eV, which is within this method's error, so it may not be stable at all."]}, "run_times": {"this_property": ["Our DFT code, r²SCAN single point, 2 runs (20 atoms): 7 s (20 k-points) and 30 s (84 k-points) on 4 vCPUs (AMD EPYC).", "Our DFT code, r²SCAN single point with band energies, 2 runs (20 atoms, 20 k-points): 11 s (bands at 20 k-points) and 14 s (bands at 92 k-points) on 16 vCPUs (AMD EPYC).", "Our DFT code, HSE06 single point with band energies (20 atoms, 32 k-points, bands at 4 k-points): 3.8 min on 32 vCPUs (AMD EPYC).", "Our DFT code, r²SCAN single point with band energies (20 atoms, 48 k-points, bands at 4 k-points): 32 s on 4 vCPUs (AMD EPYC).", "Our DFT code, r²SCAN DFPT Γ-point phonons, permittivity and Born charges with their ground state (20 atoms, 60 k-points, further k-points of its own for the field's response): 3.5 min on 16 vCPUs (AMD EPYC).", "pydefect, finite-size charge corrections, 18 runs: 2 to 3 s each on 4 vCPUs, summing to 39 s.", "Its runs, timed or not, include those on the perfect crystal, and the semilocal search for the defect's structures."]}}